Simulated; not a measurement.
{"formula": "La6Sb2PSe3", "space_group": "C2/m", "property": "electric field gradients and quadrupole couplings", "method": {"name": "r²SCAN+rVV10", "program": "dft", "known_error": "In our tests on 74 crystals, 83 quadrupole couplings of various elements lay typically 10% from the measured ones, and within 25% four times in five, though small ones can be far off."}, "notes": ["The gradients are for atoms at rest. Vzz is the tensor's principal value of largest size. A coupling is the size of eQVzz/h, for the isotope's tabulated quadrupole moment Q (Stone, IAEA, INDC(NDS)-0833, 2021). A site's number counts its element's sites in the structure's order.", "Spin–orbit coupling is left out, which can move the gradients at and beside Sb. In our tests it moved some heavy elements' by next to nothing, and Bi's in Bi₂Se₃ by over half."], "caution": "Some of these results are doubtful; see the notes after them.", "structure": {"cell": {"a": 19.174, "b": 4.403, "c": 8.828, "beta": 102.9}, "sites": [["La", "4i", 0.1603, 0, 0.0733], ["La", "4i", 0.1632, 0, 0.5903], ["La", "4i", 0.4972, 0, 0.2331], ["Sb", "4i", 0.3335, 0, 0.6658], ["P", "2a", 0, 0, 0], ["Se", "2c", 0, 0, 0.5], ["Se", "4i", 0.3311, 0, 0.1646]], "relaxed_in": "r²SCAN+rVV10", "starting_structure": "a calculated one from the Alexandria database"}, "values": {"sites": {"La1": {"Vzz_1e21_V_per_m2": 1.53, "asymmetry": 0.72, "isotope": "139La", "quadrupole_coupling_size_MHz": 7.63, "highest_NQR_line_MHz": 1.54}, "La2": {"Vzz_1e21_V_per_m2": 0.82, "asymmetry": 0.75, "isotope": "139La", "quadrupole_coupling_size_MHz": 4.09, "highest_NQR_line_MHz": 0.825}, "La3": {"Vzz_1e21_V_per_m2": -1.63, "asymmetry": 0.74, "isotope": "139La", "quadrupole_coupling_size_MHz": 8.1, "highest_NQR_line_MHz": 1.64}, "Sb": {"Vzz_1e21_V_per_m2": 1.41, "asymmetry": 0.13, "Vzz_axis": "at 54° to its shortest bond (to La)", "isotope": "121Sb", "quadrupole_coupling_size_MHz": 18.6, "highest_NQR_line_MHz": 5.55}, "P": {"Vzz_1e21_V_per_m2": 0.55, "asymmetry": 0.59}, "Se1": {"Vzz_1e21_V_per_m2": -3.84, "asymmetry": 0.02}, "Se2": {"Vzz_1e21_V_per_m2": -1.92, "asymmetry": 0.85}}}, "ground_state": {"method": "r²SCAN+rVV10", "program": "dft", "energy_above_hull_meV_per_atom": 25, "magnetic_order": "none"}, "notes_on_the_results": {"notes": ["At Sb, a coarser mesh of k-points changes the gradient by 11%.", "By Löwdin's projections, Sb's p orbital along the axis of Vzz holds 1.29 electrons, and the two across it 1.28 each on average. These counts move charge from anions to cations, so they compare only between sites with like neighbours, and to about 0.03 electron. In our tests an imbalance of under 0.2 electron followed the gradient poorly.", "At La1, La2, La3, P, Se1 and Se2, a coarser mesh of k-points may change the gradient by up to a quarter, or by 0.04 × 10²¹ V/m² where it is small.", "Where the asymmetry is near 1, Vzz's sign and axis say little."]}, "run_times": {"this_property": ["r²SCAN+rVV10 single point with electric field gradients, 2 runs (12 atoms): 22 s (288 k-points) and 33 s (600 k-points) on 16 vCPUs (AMD EPYC).", "r²SCAN+rVV10 single point (12 atoms, 288 k-points): 32 s on 16 vCPUs (AMD EPYC).", "Together these used 23 vCPU-minutes."]}}